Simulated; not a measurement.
{"formula": "Sr3CaNp2N6", "space_group": "C2/m", "property": "a calculation that gave no result", "of": {"calculation": "an absorption spectrum", "settings": {"gap": "HSE06", "wavelength": 589, "thickness": 500}}, "method": {"name": "an absorption spectrum, for the crystal as relaxed in r²SCAN", "program": "dft"}, "notes": ["The remaining notes are on the crystal's structure and ground state.", "A partly filled 5f shell has several states in r²SCAN, and a calculation can end in one that is up to 0.1 eV per atom above the lowest, with another gap and another ranking of the magnetic orders.", "The ground state's moments on neptunium are the spins alone, without the orbital moments that spin–orbit coupling brings. The real moments on neptunium, and their order, may be quite different, or they may vanish.", "With spin–orbit coupling a gap in r²SCAN is usually too narrow, so it needn't be nearer the real one than the gap without.", "r²SCAN can choose the wrong magnetic order, or give one to a crystal that really has none."], "caution": "The crystal's structure or ground state is in some doubt; see the notes after the results.", "structure": {"cell": {"a": 15.186, "b": 3.669, "c": 7.345, "beta": 105.41}, "sites": [["Sr", "2a", 0, 0, 0], ["Sr", "4i", 0.337, 0, 0.6606], ["Ca", "2c", 0, 0, 0.5], ["Np", "4i", 0.3321, 0, 0.1766], ["N", "4i", 0.1655, 0, 0.6167], ["N", "4i", 0.1887, 0, 0.0822], ["N", "4i", 0.4723, 0, 0.2378]], "relaxed_in": "r²SCAN", "starting_structure": "a calculated one from the Alexandria database"}, "ground_state": {"method": "r²SCAN", "program": "dft", "energy_above_hull_meV_per_atom": 7, "magnetic_order": "antiferromagnetic"}, "notes_on_the_results": {"notes": ["It was stopped before it finished.", "The remaining notes are on the crystal's structure and ground state.", "In its magnetic order, a distortion strains the crystal by up to 0.2% and shifts atoms by up to 0.03 Å, which is averaged out in the structure that is given.", "The ground state's band edges weren't searched for again with spin–orbit coupling, so its gap with that may be too wide.", "At its size, the gap in r²SCAN is typically 20 to 40% too narrow, by our tests, and can be under half the real one."]}, "run_times": {"this_calculation": ["r²SCAN single point with independent-particle optics, with its SCF unconverged, 4 runs (48 atoms, 72 k-points, spin-polarised): from 22 min (1 k-point for the optics, 239 empty bands) to 57 min (336 empty bands) on 16 vCPUs (AMD EPYC), summing to 2.6 h.", "r²SCAN single point with independent-particle optics, out of memory (48 atoms, 72 k-points, 336 empty bands, spin-polarised): 3 s on 32 vCPUs (Intel Xeon).", "Together these used 42 vCPU-hours."]}}